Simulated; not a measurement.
{"formula": "La4FeBi2", "space_group": "I4/mmm", "property": "a calculation that gave no result", "of": {"calculation": "the spins' linear response", "settings": {"transition": "Curie", "functional": "r2SCAN"}}, "method": {"name": "the spins' linear response, for the crystal as relaxed in r²SCAN+rVV10", "program": "dft"}, "notes": ["The remaining notes are on the crystal's structure and ground state.", "r²SCAN puts the magnetic metals Cr, Fe and Co too low in energy beside many of their compounds, so one that has been made can seem unstable, most of all where that element is among its competing phases."], "caution": "The crystal's structure or ground state is in some doubt; see the notes after the results.", "structure": {"cell": {"a": 4.96, "c": 17.814}, "sites": [["La", "4c", 0, 0.5, 0], ["La", "4e", 0, 0, 0.1676], ["Fe", "2a", 0, 0, 0], ["Bi", "4e", 0, 0, 0.3562]], "relaxed_in": "r²SCAN+rVV10", "starting_structure": "a calculated one from the Alexandria database"}, "ground_state": {"method": "r²SCAN+rVV10", "program": "dft", "energy_above_hull_meV_per_atom": 116, "magnetic_order": "ferromagnetic", "kind_of_order_is_decided_in_this_method": false}, "notes_on_the_results": {"notes": ["The calculation in r²SCAN gave no ordering temperature. In this calculation the moments die, so there is nothing to couple.", "The remaining notes are on the crystal's structure and ground state.", "The magnetic order is undecided, since the lowest states are too close to rank with confidence. DFT often gives a metal weak moments that the real one lacks, so this one's may not be real."]}, "run_times": {"this_calculation": ["r²SCAN single point (7 atoms, 64 k-points, spin-polarised, light settings): 9 s on 4 vCPUs (AMD EPYC)."]}}